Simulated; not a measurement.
{"formula": "W2Al3Ge", "space_group": "P1", "property": "plasma frequency and Fermi velocity", "method": {"name": "r²SCAN", "program": "The DFT code and BoltzTraP2 26.3.1", "known_error": "In our tests on 28 metals, its plasma frequencies missed the measured ones by 13% in the median and were mostly too high, most of all in the magnets Fe and FeSn, at 1.7 and 2.6 times the measured."}, "notes": ["BoltzTraP2 interpolated the bands from 1142 irreducible k-points. The sums over the Fermi surface are at 300 K, without spin–orbit coupling. The plasma frequency is Drude's, unscreened. All electrons are taken to have one mean free path λ, which isn't calculated. Correlations that make electrons heavier are left out."], "values": {"plasma_frequency_eV": 2.45, "rms_fermi_velocity_1e5_m_per_s": 4.04, "resistivity_times_mean_free_path_1e-16_ohm_m2": 35.9, "lowest_plasma_frequency_eV": 2.31, "highest_plasma_frequency_eV": 2.7, "resistivity_times_mean_free_path_along_best_axis_1e-16_ohm_m2": 28.4, "resistivity_times_mean_free_path_along_worst_axis_1e-16_ohm_m2": 42.8}, "structure": {"cell": {"a": 4.825, "b": 4.837, "c": 13.36, "alpha": 90.49, "beta": 90.79, "gamma": 60.06}, "sites": [["W", "1a", 0, 0, 0], ["W", "1a", -0.0056, 0.4479, 0.8399], ["W", "1a", 0.5428, 0.4457, 0.6688], ["W", "1a", 0.5663, 0.4425, 0.1713], ["W", "1a", 0.9561, 0.4428, 0.3359], ["W", "1a", 0.9639, 0.0157, 0.5039], ["Al", "1a", 0.211, 0.1132, 0.6698], ["Al", "1a", 0.2347, 0.1053, 0.1712], ["Al", "1a", 0.2865, 0.7807, 0.3365], ["Al", "1a", 0.3404, 0.3199, 0.0049], ["Al", "1a", 0.3028, 0.3365, 0.5026], ["Al", "1a", 0.334, 0.788, 0.835], ["Al", "1a", 0.6237, 0.1072, 0.3356], ["Al", "1a", 0.8746, 0.7775, 0.6705], ["Al", "1a", 0.8986, 0.7812, 0.1699], ["Ge", "1a", 0.6344, 0.6773, 0.5027], ["Ge", "1a", 0.6606, 0.1179, 0.8346], ["Ge", "1a", 0.6672, 0.6622, 0.0054]], "relaxed_in": "r²SCAN", "starting_structure": "a calculated one from the Materials Project"}, "ground_state": {"method": "r²SCAN", "program": "dft", "energy_above_hull_meV_per_atom": 48, "magnetic_order": "none"}, "notes_on_the_results": {"notes": ["The plasma frequency is 2.70 eV at 6° from the normal to the ab plane, 2.34 at 3° from the normal to the ac plane and 2.31 at 6° from a, with a root mean square of 2.45. On their own k-mesh, these sums have 0.21 states per eV and atom at the Fermi level.", "The resistivity times λ is 28.4 × 10⁻¹⁶ Ω m² at 12° from the normal to the ab plane, 40.0 at 6° from b and 42.8 at 12° from the normal to the bc plane, with a harmonic mean of 35.9."]}, "run_times": {"this_property": ["r²SCAN single point with band energies, 5 runs (18 atoms, 192 k-points): from 37 s (bands at 152 k-points) to 90 s (bands at 1,142 k-points) on 16 vCPUs (AMD EPYC), summing to 5.2 min.", "BoltzTraP2, band interpolation and Boltzmann transport, 3 runs (18 atoms, 5 bands): from 3 s (152 irreducible k-points) to 6 s (1,142 irreducible k-points) on 4 vCPUs (AMD EPYC), summing to 12 s.", "Together these used 83 vCPU-minutes."]}}